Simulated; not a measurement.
{"formula": "Ca2FePdO6", "space_group": "C2/m", "property": "magnetic ground state among collinear orders", "method": {"name": "r²SCAN+U (U = 2.5 eV on Fe)", "program": "dft", "known_error": "On oxides and halides with a U in our tests, it told rightly whether a magnet has a net moment or is an antiferromagnet in 158 of 184, missed measured ordered moments by 0.3 μB on average, and gave an order to 10 of 11 that really have none. Its competing phases and elements may have used any of our builds. Put on one zero, their energies agreed within 0.13 meV per atom in nine of ten, but about one magnetic run in fifty ended in another state."}, "notes": ["The moments are spins alone, and a site's is that within a sphere whose radius is about 0.4 of its atom's shortest bond.", "A label such as O1 counts that element's sites, in the structure's order."], "caution": "Some of these results are doubtful; see the notes after them.", "values": {"magnetic_order": "antiferromagnetic", "kind_of_order_is_decided_in_this_method": false, "net_moment_μB_per_formula_unit": 0.0, "site_moments_μB": {"Fe": [3.6, -3.6], "O1": [0.03, -0.03]}, "list_of_orders_from_another_structure_or_filling": [{"order": "spins opposed in all of the Fe–Fe pairs at 5.33 Å", "energy_meV_per_magnetic_atom": -28}, {"order": "spins opposed in 2/3 of the Fe–Fe pairs at 5.33 Å", "energy_meV_per_magnetic_atom": -15.4}, {"order": "the ground state's order (spins opposed in 1/3 of the Fe–Fe pairs at 5.33 Å)", "energy_meV_per_magnetic_atom": -4.0}, {"order": "parallel spins", "energy_meV_per_magnetic_atom": 0}]}, "structure": {"cell": {"a": 9.361, "b": 5.372, "c": 5.467, "beta": 125.19}, "sites": [["Ca", "4i", 0.2508, 0, 0.7645], ["Fe", "2a", 0, 0, 0], ["Pd", "2d", 0, 0.5, 0.5], ["O", "4i", 0.247, 0, 0.3417], ["O", "8j", 0.0557, 0.2478, 0.8105]], "relaxed_in": "r²SCAN+U (U = 2.5 eV on Fe)", "starting_structure": "a calculated one from the Alexandria database"}, "ground_state": {"method": "r²SCAN+U", "program": "dft", "energy_above_hull_meV_per_atom": 63}, "notes_on_the_results": {"notes": ["By their coarse meshes of k-points, the list's energies can be several meV off.", "The runs in the list of orders had another structure, spin state or filling of the orbitals than the ground state, so their energies don't measure the coupling of its spins.", "The crystal's relaxation began in space group R-3 with 10 atoms in the primitive cell, and didn't keep that symmetry.", "Another structure of this formula, one from Alexandria in space group P2_1/c, lies 20 meV per atom below the crystal.", "The magnetic order is undecided, since the states that were compared may fill their orbitals differently. The values are for the one that ends lowest. Spins are opposed in all of the Fe–Fe pairs at 5.37 Å and in half at 5.40 Å. The spins form alternating (110) layers, 4.4 Å apart.", "This is the lowest state found from 11 collinear starts. The list's distances and energies, per Fe, are from rougher runs with fewer k-points, on the structure to which parallel spins first relaxed. With the two compared states relaxed and with the full k-points, this state lies 40 meV per Fe below parallel spins. The order that is lowest in the list was relaxed too, and ended clearly higher. The list leaves out the state without moments, which lies at +2227.", "This order ends lower than in the list, after a relaxation that strains the crystal by up to 2.7% and shifts atoms by up to 0.34 Å.", "This order drops a symmetry axis through the Fe ions, whose partly filled d level can then take a filling of its orbitals that parallel spins may have missed. So its difference from parallel spins may not be a coupling of the spins, and the order is in doubt.", "Parallel spins gain 33 meV per Fe on leaving the crystal's symmetry, under which the electrons share a degenerate level's orbitals equally. That comes from filling some of those orbitals rather than others, together with the distortion, and mostly from the filling if the atoms hardly move. The comparison of the orders allows for it.", "The electrons with a U may settle in several states, and this is the lowest that a search found in this cell.", "The crystal comes out as a metal with its U, which suits insulators: a U favours moments, and an order of charges or orbitals that would open a gap can be missed."]}}